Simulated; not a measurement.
{"formula": "Mn2FeGe", "space_group": "F-43m", "property": "optical response and colour of a metal", "method": {"name": "r²SCAN", "program": "dft", "known_error": "In our tests on 21 metals, its reflectance near 633 nm missed the measured one by 4 percentage points in the median, but by 19 to 28 in copper, TiN and AuAl₂, and in an earlier test by 38 in VN."}, "notes": ["The spectrum is that of independent particles, without local fields or spin–orbit coupling. The free electrons' damping isn't calculated, but taken as 0.1 eV. The transitions between bands are smeared by 0.1 eV, and their lifetimes, which would smooth peaks and dips, are left out.", "A reflectance is a flat surface's at normal incidence, and the colour is that of its mirror reflection in daylight. They and ε are means over polarisations. The film is free-standing and has that mean ε, and the sunlight is AM1.5G. The sphere is far smaller than the wavelength, and a value for a range is a mean over photon energy.", "These are the figures of the magnetic order that is given, and can change much with that order. The plasma energy and colour can be far off if the moments are false. Its magnetic order, with its orbitals, has less symmetry than the structure, and so adds to any difference between polarisations. Domains, or warmth, would average that part out.", "The lowest plasmon is taken as the first energy at which ε₁ rises through zero with an ε₂ under 2, or under 5 if that zero is sharp. The strongest peak of energy loss can lie far higher. Over 8 eV ε₁ often grazes zero, so the plasmon can be many eV wide, and another zero could have counted. Its energy hasn't been tested against measurement.", "The remaining notes are on the crystal's structure and ground state.", "r²SCAN puts the magnetic metals Cr, Fe and Co too low in energy beside many of their compounds, so one that has been made can seem unstable, most of all where that element is among its competing phases.", "r²SCAN can give a metal moments that are too large, or that the real one lacks, and can choose the wrong order.", "r²SCAN's large moments on Mn made several metals' volumes over 5% too large in our tests."], "caution": "The crystal's structure or ground state is in some doubt; see the notes after the results.", "values": {"unscreened_plasma_energy_of_free_electrons_eV": 2.52, "polarisation_of_plasmon_and_onset": "in the direction in which the crystal conducts best", "lowest_plasmon_eV": 18.12, "interband_onset_eV": null, "reflectance_percent": {"450 nm": 51, "550 nm": 50, "633 nm": 53, "650 nm": 53}, "permittivity_at_633_nm": {"ε1": 5.3, "ε2": 24}, "interband_ε2": {"0.5 eV": 69, "0.75 eV": 44, "1 eV": 30, "1.25 eV": 26, "1.5 eV": 22, "2 eV": 23, "3 eV": 16, "5 eV": 11}, "colour_CIELAB": {"L*": 77, "a*": 2, "b*": 0, "C*": 2}, "sunlight_absorbed_by_an_opaque_piece_percent": 46, "daylight_through_a_10_nm_film_percent": 21, "width_of_hyperbolic_range_eV": null, "absorption_of_a_small_sphere_in_water_um2_per_um3": {"400 to 700 nm": 12, "700 to 1350 nm": 4.7}, "mean_interband_ε2_from_800_to_2500_nm": 34}, "structure": {"cell": {"a": 5.907}, "sites": [["Mn", "4a", 0, 0, 0], ["Mn", "4c", 0.25, 0.25, 0.25], ["Fe", "4b", 0.5, 0.5, 0.5], ["Ge", "4d", 0.75, 0.75, 0.75]], "relaxed_in": "r²SCAN", "starting_structure": "a calculated one from the Open Quantum Materials Database"}, "ground_state": {"method": "r²SCAN", "program": "dft", "energy_above_hull_meV_per_atom": 88, "magnetic_order": "antiferromagnetic"}, "notes_on_the_results": {"notes": ["The DFT code found the electrons' ground state again for the spectrum, with its own PAW datasets, at the structure that an earlier build had relaxed. The spectrum's ε₁ includes, at each photon energy, the part from the empty bands above those that are summed, and from the atoms' cores where their datasets allow that.", "The free electrons' plasma energy is 2.52 eV (2.9 at 42° from a, 2.9 at 36° from b and 1.3 at 55° from a). The plasmon is given for light polarised in the direction in which the crystal conducts best. That polarisation's ε₁ first rises through zero at 0.63 eV, but with an ε₂ of 51 that is too damped to count as a plasmon. The lowest zero that is sharp, or has little loss, is the plasmon at 18.12 eV.", "For light polarised in the direction in which the crystal conducts best, the ε₂ of the transitions between bands is already over 1 at 0.3 eV, the lowest energy that is looked at, so no onset is given. A clear window, in which it stays under 1 just above the plasmon, is looked for only where the plasmon lies under 5 eV.", "At 633 nm, depending on the polarisation, the reflectance runs from 52 to 57%, a contrast of 5 points.", "The absorption of a small sphere of it in water has no strong, clear peak between 0.5 and 5 eV, but rises to 46 μm² per μm³ by 5 eV. The sphere's plasmon needs ε₁ near −3.5 and a small ε₂.", "From 4.49 eV to 4.91 eV, ε₁ is negative for one polarisation and positive for another, and that is the widest of several such stretches. But to count as hyperbolic it has to be larger in size than ε₂ in both, and no such range is 0.05 eV wide. Within that stretch it comes nearest at 4.86 eV, where ε is −0.59 + 10i at 55° from a and 0.81 + 12i at 35° from c.", "The order of its spins splits polarisations that the structure makes alike, so its contrast between polarisations and any hyperbolic range may owe something to that order, and aren't given as values.", "ε₁ only grazes zero at the plasmon of 18.12 eV, so a small change in ε₁ would remove that crossing. At energies just above the plasmon it stays under 0.01, and it turns negative again at 18.40 eV. Its widest positive stretch after that is from 19.20 eV to the spectrum's end, at 24.00 eV.", "The remaining notes are on the crystal's structure and ground state.", "Another structure of this formula, one built by analogy with a form of Co₂FeGe, in space group Fm-3m, lies 25 meV per atom below the crystal.", "In its magnetic order, a distortion strains the crystal by up to 1.7% and shifts atoms by up to 0.03 Å, which is averaged out in the structure that is given."]}, "run_times": {"this_property": ["r²SCAN single point with independent-particle optics (8 atoms, 2,048 k-points, 65 empty bands, k·p interpolation between the k-points, spin-polarised): 15 min on 16 vCPUs (Intel Xeon)."]}}